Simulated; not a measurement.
{"formula": "ZrTiAsP", "space_group": "P-6m2", "property": "plasma frequency and Fermi velocity", "method": {"name": "r²SCAN", "program": "The DFT code and BoltzTraP2 26.3.1", "known_error": "In our tests on 28 metals, its plasma frequencies missed the measured ones by 13% in the median and were mostly too high, most of all in the magnets Fe and FeSn, at 1.7 and 2.6 times the measured."}, "notes": ["BoltzTraP2 interpolated the bands from 720 irreducible k-points. The sums over the Fermi surface are at 300 K, without spin–orbit coupling. The plasma frequency is Drude's, unscreened. All electrons are taken to have one mean free path λ, which isn't calculated. Correlations that make electrons heavier are left out."], "values": {"plasma_frequency_eV": 2.54, "rms_fermi_velocity_1e5_m_per_s": 3.58, "resistivity_times_mean_free_path_1e-16_ohm_m2": 29.5, "lowest_plasma_frequency_eV": 1.9, "highest_plasma_frequency_eV": 2.81, "resistivity_times_mean_free_path_along_best_axis_1e-16_ohm_m2": 25.2, "resistivity_times_mean_free_path_along_worst_axis_1e-16_ohm_m2": 45.3}, "structure": {"cell": {"a": 3.661, "c": 12.297}, "sites": [["Zr", "2g", 0, 0, 0.3551], ["Ti", "2h", "1/3", "2/3", 0.1317], ["As", "1a", 0, 0, 0], ["As", "1d", "1/3", "2/3", 0.5], ["P", "2i", "2/3", "1/3", 0.2338]], "relaxed_in": "r²SCAN", "starting_structure": "a calculated one from the Open Quantum Materials Database"}, "ground_state": {"method": "r²SCAN", "program": "dft", "energy_above_hull_meV_per_atom": 14, "magnetic_order": "none"}, "notes_on_the_results": {"notes": ["The plasma frequency is 2.81 eV in the ab plane and 1.90 along c, with a root mean square of 2.54. On their own k-mesh, these sums have 0.34 states per eV and atom at the Fermi level.", "The resistivity times λ is 25.2 × 10⁻¹⁶ Ω m² in the ab plane and 45.3 along c, with a harmonic mean of 29.5."]}, "run_times": {"this_property": ["r²SCAN single point with band energies, 2 runs (8 atoms, 484 k-points): 19 s (bands at 63 k-points) and 38 s (bands at 148 k-points) on 4 vCPUs (AMD EPYC).", "r²SCAN single point with band energies, 5 runs (8 atoms, 484 k-points): from 12 s (bands at 325 k-points) to 20 s (bands at 720 k-points) on 16 vCPUs (AMD EPYC), summing to 79 s.", "BoltzTraP2, band interpolation and Boltzmann transport, 4 runs (8 atoms, 9 bands): from 4 s (148 irreducible k-points) to 9 s (720 irreducible k-points) on 4 vCPUs (AMD EPYC), summing to 23 s.", "Together these used 26 vCPU-minutes."]}}